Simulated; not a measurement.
{"formula": "MgNiCu14", "space_group": "Amm2", "property": "plasma frequency and Fermi velocity", "method": {"name": "r²SCAN", "program": "The DFT code and BoltzTraP2 26.3.1", "known_error": "In our tests on 28 metals, its plasma frequencies missed the measured ones by 13% in the median and were mostly too high, most of all in the magnets Fe and FeSn, at 1.7 and 2.6 times the measured."}, "notes": ["BoltzTraP2 interpolated the bands from 9996 irreducible k-points. The sums over the Fermi surface are at 300 K, without spin–orbit coupling. The plasma frequency is Drude's, unscreened. All electrons are taken to have one mean free path λ, which isn't calculated. Correlations that make electrons heavier are left out."], "caution": "Some of these results are doubtful; see the notes after them.", "structure": {"cell": {"a": 8.347, "b": 5.07, "c": 8.829}, "sites": [["Mg", "2a", 0, 0, 0], ["Ni", "2a", 0, 0, 0.4982], ["Cu", "2b", 0.5, 0, 0.3315], ["Cu", "2b", 0.5, 0, 0.8306], ["Cu", "4c", 0.2456, 0, 0.6648], ["Cu", "4c", 0.2548, 0, 0.1678], ["Cu", "4d", 0, 0.2475, 0.2509], ["Cu", "4e", 0.5, 0.249, 0.5822], ["Cu", "8f", 0.2544, 0.2465, 0.4152]], "relaxed_in": "r²SCAN", "starting_structure": "a calculated one from the Alexandria database"}, "values": {"plasma_frequency_eV": 5.94, "rms_fermi_velocity_1e5_m_per_s": 7.29, "resistivity_times_mean_free_path_1e-16_ohm_m2": 11.1, "lowest_plasma_frequency_eV": 5.16, "highest_plasma_frequency_eV": 6.38, "resistivity_times_mean_free_path_along_best_axis_1e-16_ohm_m2": 9.7, "resistivity_times_mean_free_path_along_worst_axis_1e-16_ohm_m2": 13.6}, "ground_state": {"method": "r²SCAN", "program": "dft", "energy_above_hull_meV_per_atom": 33, "magnetic_order": "none"}, "notes_on_the_results": {"notes": ["The plasma frequency is 6.38 eV along a, 6.20 along b and 5.16 along c, with a root mean square of 5.94. On their own k-mesh, these sums have 0.30 states per eV and atom at the Fermi level.", "The resistivity times λ is 9.70 × 10⁻¹⁶ Ω m² along a, 10.6 along b and 13.6 along c, with a harmonic mean of 11.1.", "These figures aren't quite converged: between the two densest k-meshes that were used, the lowest, the middle and the highest plasma frequency differ by 0.08, 0.33 and 0.02 eV, and their root mean square by 2%."]}, "run_times": {"this_property": ["r²SCAN single point with band energies, 37 runs (16 atoms, 256 k-points): from 38 s (bands at 78 k-points) to 2.7 min (bands at 526 k-points) on 16 vCPUs, summing to 61 min.", "BoltzTraP2, band interpolation and Boltzmann transport, 4 runs (16 atoms, 8 bands): from 7 s (78 irreducible k-points) to 15 s (1,328 irreducible k-points) on 4 vCPUs (AMD EPYC), summing to 39 s.", "BoltzTraP2, band interpolation and Boltzmann transport, 2 runs (16 atoms, 8 bands): 33 s (3,376 irreducible k-points) and 5.4 min (9,996 irreducible k-points) on 32 vCPUs (AMD EPYC).", "Together these used 20 vCPU-hours."]}}